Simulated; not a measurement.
{"formula": "BaCdS2", "space_group": "Pnma", "property": "Bader charges", "method": {"name": "r²SCAN+rVV10, with Bader's analysis of the density", "program": "our DFT code", "known_error": "In our tests on over 100 crystals, our DFT code's and VASP's mean charges of an element differed by 0.01 e in the median, and by about 0.3 e at most, in perchlorates, where our DFT code's match a calculation with all the electrons."}, "notes": ["Sites are numbered by element in the order of the structure's list, and are given only where an element's atoms differ by 0.05 e or more.", "A Bader charge is not an oxidation state: in a salt it's usually smaller, and in an alloy it also counts how the atoms share the space.", "Our own script averages the atoms' charges, and gives any maximum of the density on a bond between two like atoms of a non-metal or metalloid to those atoms.", "The remaining notes are on the crystal's structure and ground state.", "The gap in r²SCAN+rVV10 is typically 20 to 30% too narrow, by our tests."], "caution": "The crystal's structure or ground state is in some doubt; see the notes after the results.", "structure": {"cell": {"a": 7.244, "b": 4.19, "c": 13.868}, "sites": [["Ba", "4c", 0.1297, 0.25, 0.1419], ["Cd", "4c", 0.3864, 0.25, 0.8915], ["S", "4c", 0.1113, 0.25, 0.7453], ["S", "4c", 0.2327, 0.25, 0.4762]], "relaxed_in": "r²SCAN+rVV10", "starting_structure": "a measured one from the Crystallography Open Database"}, "values": {"mean_charges_e": {"Ba": 1.48, "Cd": 0.9, "S": -1.19}, "charges_of_unlike_sites_e": {"S1": -1.23, "S2": -1.15}, "mean_basin_volumes_Å3": {"Ba": 26.3, "Cd": 19.2, "S": 29.8}}, "ground_state": {"method": "r²SCAN+rVV10", "program": "our DFT code", "energy_above_hull_meV_per_atom": 12, "magnetic_order": "none"}, "notes_on_the_results": {"notes": ["The remaining notes are on the crystal's structure and ground state.", "Learned potentials relaxed some other structures of this formula and put them higher, and DFT didn't calculate them, so one may still be lower."]}, "run_times": {"this_property": ["Our DFT code, r²SCAN+rVV10 single point with Bader charges (16 atoms, 135 k-points): 16 s on 16 vCPUs (AMD EPYC)."]}}